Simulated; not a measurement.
{"formula": "Ag5Au4Zn4", "space_group": "I4/m", "property": "orbital make-up of the electronic states", "method": {"name": "r²SCAN, with Löwdin's projections of the states", "program": "our DFT code", "known_error": "In our tests on 61 crystals, our DFT code and VASP agreed within 0.05 eV on a centre and 1 point on a share nine times in ten, but another choice of orbitals often changes a share by 10 to 60% of itself, and typically moves a centre by 0.1 eV, or by 0.3 for an early metal's d and 0.7 for a metal's p."}, "notes": ["Our DFT code projects the states on free atoms' orbitals, made orthogonal by Löwdin's method, and our own script averages over energy, so counts and shares are approximate.", "A shell's centre is the mean energy of the middle 80% of its filled states, over all its element's atoms, and its marks are the means around their 10% and 90% points. Its count includes its share of the bonds, so a formally empty shell has one too.", "In our tests against measurement (in arXiv:1505.05245 and arXiv:2007.11150), r²SCAN put the d states of Zn and Cd 1.6 to 3.2 eV too high.", "Energies are from the Fermi level, and states are counted down to −12 eV, or −17 for Zn 3d. A shell may have gaps between its marks, so its centre is a mean and needn't be a level. Weight in a distant band can pull a mark far out, and the centre too.", "Densities of states are of both spins, and are converged to about 5%, except beside narrow peaks and in dips. Those at the Fermi level are averaged over about 0.1 eV, so beside a steep edge they take in its tail.", "These states are calculated without spin–orbit coupling, which would split Au 5d."], "caution": "Some of these results are doubtful; see the notes after them.", "structure": {"cell": {"a": 10.194, "c": 4.084}, "sites": [["Ag", "2a", 0, 0, 0], ["Ag", "8h", 0.3116, 0.4465, 0], ["Au", "8h", 0.0916, 0.6226, 0], ["Zn", "8h", 0.142, 0.2359, 0]], "relaxed_in": "r²SCAN", "starting_structure": "a calculated one from the Alexandria database"}, "values": {"filled_shells": {"Ag 4d": {"electrons_per_atom": 9.9, "centre_eV": -5.16, "lower_mark_eV": -6.6, "upper_mark_eV": -3.7}, "Au 5d": {"electrons_per_atom": 9.8, "centre_eV": -4.73, "lower_mark_eV": -6.6, "upper_mark_eV": -3.2}, "Zn 3d": {"electrons_per_atom": 10.0, "centre_eV": -7.8, "lower_mark_eV": -8.1, "upper_mark_eV": -6.9}}, "states_at_the_fermi_level_per_eV_per_atom": 0.25, "mean_states_per_eV_per_atom_in_ranges_from_the_fermi_level": {"−1.5 to 0 eV": 0.26, "−0.3 to 0 eV": 0.26, "0 to 0.3 eV": 0.26, "0 to 1.5 eV": 0.25}, "shares_at_the_fermi_level_percent": {"Au 5d": 9, "Ag 4d": 6, "Zn 3d": 1, "the rest": 85}, "states_at_the_fermi_level_per_eV_per_atom_of_its_element": {"Ag 4d": 0.039, "Au 5d": 0.07, "Zn 3d": 0.004}}, "ground_state": {"method": "r²SCAN", "program": "our DFT code", "energy_above_hull_meV_per_atom": 55, "magnetic_order": "none"}, "notes_on_the_results": {"notes": ["Within 1.5 eV of the Fermi level the density of states, per eV and atom and averaged over about 0.1 eV, is highest (0.29) at −1.40 eV. Within 1.5 eV of the Fermi level it is lowest (0.23) at +1.15 eV.", "The rest of the states lies in shells that aren't named, such as most elements' outer s, or in no orbital, as between the atoms. At the Fermi level it is so large that the named shells are a poor description. Most metals' empty p shells aren't projected on, so their neighbours' counts and shares take in part of that weight."]}, "run_times": {"this_property": ["Our DFT code, r²SCAN single point with density of states (13 atoms, 9×9×9 k-mesh, 17×17×17 k-mesh for the density of states): 92 s on 16 vCPUs (Intel Xeon)."]}}